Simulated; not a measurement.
{"step": "SiH2Cl2* → SiH2Cl* + Cl*", "covered_by": "Cl*, 10 in the cell, or 6.3 a nm²", "face": "PtSi(011)", "about": "Part of a network of reactions for the thermal atomic layer deposition of PtSi on itself. The slab was cut from the crystal at rev-vdW-DF2's lattice (a = 5.657, b = 3.626, c = 5.967 Å), and is 8.2 Å thick, with its lowest 50% of atoms held and Si outermost. In rev-vdW-DF2 it had the lowest surface energy of 37 endings of 9 low-index faces that aren't polar, each in its smallest cell, at chemical potentials midway between those of the film's equilibria with its two neighbouring solids. In rev-vdW-DF2's tests of this slab with Cl, CO and an adatom, a finer k-mesh than the energies' moved an energy of adsorption by up to 0.02 eV (1.4%), and more held layers by 0.11 eV (9.7%), where the percentages are of those energies' mean size.", "method": "Plane-wave PAW DFT in our DFT code. rev-vdW-DF2 made the structures and vibrations, from starts that learned potentials proposed, and r²SCAN+rVV10, optB88-vdW and RPBE are single points on those structures. optB88-vdW is close kin to rev-vdW-DF2, so their agreement shows little. RPBE has no dispersion, so it binds large fragments too weakly, to the slab and to each other. A star marks what is adsorbed. Energies are electronic, with no zero-point energy unless they say so. PET-MAD ran with D3 dispersion. The slab is Pt48Si48, with its lowest 48 atoms held, in a cell of 1.58 nm² by 27.5 Å, with a dipole correction. Its k-mesh is 2×2 shifted for structures and 2×2 shifted for energies, which are extrapolated from a Gaussian smearing of 0.2 eV. Each energy had a search for lower electronic states. rev-vdW-DF2's also tested for a magnet, and the other methods have spin only where it found one. In a bond or a structure the slab's atoms are marked (s) and the layer's (l), and z is from the slab's highest atom under the layer alone. Atoms count as bonded within 1.22 times the sum of their covalent radii plus 0.1 Å, and hollows of different stacking aren't told apart. Wavenumbers are with the slab held still, so by the reduced mass the stretch of a bond to one of its atoms is too low, by up to about half where that atom is much the lighter. The layer is held still too, so the stretch of a heavy atom's bond to one of its light atoms can be several times too low. The layer's copies are spectators, and whatever the equation names is added to them. Every structure has that same count, which stay whole on the slab but are arranged anew, and its energy is taken against the layer alone, as its own search arranged it, which needn't be the lowest way. What is added can squeeze the spectators into the rest of a small cell, which can cost more than on a wide face at this coverage. Only a metal atom that is added, bare or in a complex, may bond to spectators, and not if one of its ligands is their like. Any other bond to one counts as another species, and so as another step. Whether such a layer would form, or last at a process's temperature, isn't tested here. Each reactant and product is at its lowest found, in a cell of its own with the whole layer. But SiH2Cl2* was sought by landing the free molecule, so a lower form may lie behind a barrier. A path may pass through such a form, and the values still count from the given one.", "the_layer_alone_in_rev-vdW-DF2": {"copies_by_their_bonds": {"Cl to 1 Si": 8, "Cl to 1 Pt and 1 Si": 2}}, "search": "The learned potential PET-MAD began 18 scans and 40 guesses with the bonds half made, tried tops in 112 further arrangements of the spectators, and refined the lowest. DFT tried 2 of its lowest paths, and a lower one may exist. Moves between sites, of the spectators too, are taken to be faster than the step.", "known_errors": ["Against 15 barriers of small molecules on Ru, Rh, Ir and NiAl, derived from measurements (three are those of functionals that match molecular beams, one of them RPBE), the mean absolute error was 0.41 eV (46% of the mean size) in rev-vdW-DF2, 0.50 (55%) in r²SCAN+rVV10, 0.35 (39%) in optB88-vdW and 0.16 (18%) in RPBE. On average rev-vdW-DF2 put the 7 from the gas 0.56 eV (77%) too low, the 5 splittings on the surface 0.29 eV (31%) too low and the 3 recombinations 0.28 eV (22%) too high. In rev-vdW-DF2, 29 differences between them of over 0.2 eV (0.87 on average) were 58% off, and 86% had the right sign. So rev-vdW-DF2 missed our pass mark (0.2 eV and 25%, with differences under 50% off and 85% right in sign). RPBE met it. Trends between faces are barely tested. No measured case had a halogen, a precursor or a large ligand, or was on Mo or a silicide.", "That check is of clean faces. Among spectators only two values were checked, water's binding among O on Ru and CO's barrier to burning among O on Rh (with 0.44 of a layer, against the measured 0.5), and the mean absolute error was 0.18 eV (20% of the mean size) in rev-vdW-DF2, 0.33 (37%) in r²SCAN+rVV10, 0.18 (21%) in optB88-vdW and 0.27 (30%) in RPBE. These are too few for a pass.", "A lower arrangement may exist. A fragment that is no step's reactant has seldom had such a start.", "Of 161 random states and tops on covered faces, a search twice as long from another seed found one lower by over 0.1 eV for 29 (18%), by 1.12 eV at most, and only a higher one for 25. It found one for 1 of the 2 that had none.", "In 14 random cases with no spin in the narrower cells, VASP's r²SCAN+rVV10 gave the saddles' heights over their two ends within 0.008 eV of this program's on average (1.0% of their mean size), and 0.04 eV at worst."], "outcome": "The top is a saddle that was converged on DFT's forces, with a negative curvature along its mode. DFT relaxations from its two sides gave the structures before and after it. Those could stop at 0.05 eV/Å, so either may be a shelf and no true minimum.", "top_above_the_reactants_eV": {"covered": {"rev-vdW-DF2": 2.2, "r²SCAN+rVV10": 2.38, "optB88-vdW": 2.34, "RPBE": 3.28, "range": "1.08 eV, 42% of their mean size (0.18 eV without RPBE)"}, "clean": {"rev-vdW-DF2": 0.43, "r²SCAN+rVV10": 0.42, "optB88-vdW": 0.52, "RPBE": 0.67}}, "top_above_the_free_molecule_eV": {"covered": {"rev-vdW-DF2": 1.92, "r²SCAN+rVV10": 2.07, "optB88-vdW": 1.92, "RPBE": 3.51, "range": "1.59 eV, 68% of their mean size (0.15 eV without RPBE)", "signs": "agree"}, "clean": {"rev-vdW-DF2": 0.07, "r²SCAN+rVV10": 0.01, "optB88-vdW": 0.06, "RPBE": 0.89}}, "top_above_the_products_eV": {"covered": {"rev-vdW-DF2": 1.51, "r²SCAN+rVV10": 1.63, "optB88-vdW": 1.68, "RPBE": 1.65, "range": "0.17 eV, 11% of their mean size (0.17 eV without RPBE)"}, "clean": {"rev-vdW-DF2": 1.76, "r²SCAN+rVV10": 2.0, "optB88-vdW": 1.79, "RPBE": 2.0}}, "reaction_energy_eV": {"covered": {"rev-vdW-DF2": 0.69, "r²SCAN+rVV10": 0.76, "optB88-vdW": 0.66, "RPBE": 1.63, "range": "0.97 eV, 104% of their mean size (0.10 eV without RPBE)", "signs": "agree"}, "clean": {"rev-vdW-DF2": -1.33, "r²SCAN+rVV10": -1.58, "optB88-vdW": -1.27, "RPBE": -1.34}}, "rise_of_the_top_from_the_clean_face_eV": {"rev-vdW-DF2": 1.85, "r²SCAN+rVV10": 2.06, "optB88-vdW": 1.86, "RPBE": 2.62, "range": "0.77 eV, 37% of their mean size (0.21 eV without RPBE)", "signs": "agree"}, "rates": {"about": "By transition-state theory, at kT/h over the highest in free energy of the top and the two sides, with no tunnelling, diffusion or count of equivalent paths. Where two fragments meet, a constant is per site, and is to be multiplied by both coverages. The adsorbate's atoms vibrate harmonically on a rigid slab, with imaginary modes and those under 50 cm⁻¹ raised to that, which understates the entropy of what is loosely bound. They leave out the layer's own vibrations and the entropy of its arrangements.", "°C": [200, 300, 400], "forward": {"rev-vdW-DF2_zero_point_change_to_the_top_eV": -0.09, "rev-vdW-DF2_prefactor_over_the_top_at_300_°C_per_s": "2.5e+11", "log10_rate_constant_per_s": {"rev-vdW-DF2": [-11.2, -7.2, -4.4], "r²SCAN+rVV10": [-13.1, -8.8, -5.8], "optB88-vdW": [-12.6, -8.4, -5.4], "RPBE": [-22.7, -16.7, -12.5], "range": [11.5, 9.5, 8.1], "range_without_RPBE": [1.9, 1.6, 1.4]}}, "backward": {"rev-vdW-DF2_zero_point_change_to_the_top_eV": -0.09, "rev-vdW-DF2_prefactor_over_the_top_at_300_°C_per_s": "4.4e+12", "log10_rate_constant_per_s": {"rev-vdW-DF2": [-2.6, 0.1, 2.0], "r²SCAN+rVV10": [-3.8, -0.9, 1.1], "optB88-vdW": [-4.3, -1.3, 0.8], "RPBE": [-4.0, -1.1, 1.0], "range": [1.7, 1.4, 1.2], "range_without_RPBE": [1.7, 1.4, 1.2]}}, "from_the_gas": {"about": "Of an ideal gas that is trapped at every collision, and then either leaves or takes this step, on 15 sites a nm². It assumes a free way to where the path begins, which may be a ready hole in the layer, so the real chance may be orders of magnitude lower.", "collisions_per_site_and_s_at_10_Pa": [8000.0, 7300.0, 6700.0], "log10_chance_per_collision_if_the_way_in_is_free": {"rev-vdW-DF2": [-24.8, -21.1, -18.5], "r²SCAN+rVV10": [-26.4, -22.5, -19.7], "optB88-vdW": [-24.8, -21.2, -18.6], "RPBE": [-41.7, -35.1, -30.4], "range": [16.9, 14.0, 11.9], "range_without_RPBE": [1.6, 1.4, 1.2]}}}, "in_rev-vdW-DF2": {"apart": {"SiH2Cl2*": "it lies clear of the slab", "Cl*": "Cl to 1 Si", "SiH2Cl*": "Si to 1 Pt"}, "along_the_path": {"before": {"eV_against_the_top_on_the_structures_mesh": -1.92, "parting_Cl1–Si2_Å": 2.06, "bonded": "it lies clear of the slab"}, "top": {"eV_against_the_top_on_the_structures_mesh": 0.0, "parting_Cl1–Si2_Å": 2.48, "bonded": "Cl to 1 Pt; Si to 1 Si; H to 1 Pt"}, "after": {"eV_against_the_top_on_the_structures_mesh": -0.27, "parting_Cl1–Si2_Å": 3.19, "bonded": "Cl to 1 Pt; Si to 1 Si; H to 1 Pt"}}, "at_the_top": {"bonds_to_the_slab_Å": {"Cl1–Pt(s)": [2.56], "Si2–Si(s)": [2.51], "H3–Pt(s)": [1.86]}, "own_bonds_Å": {"Cl1–Si2": 2.48, "Si2–H3": 1.63, "Si2–H4": 1.5, "Si2–Cl5": 2.1}, "bader_charge_e": -0.19, "bader_charges_e": {"Cl1": -0.48, "Si2": 2.03, "H3": -0.44, "H4": -0.6, "Cl5": -0.7}, "work_function_eV": {"the_layer_alone": 5.53, "with_it": 5.78}, "wavenumbers_cm-1": "118i 58 72 105 160 182 210 245 455 485 671 748 850 1366 2080", "to_the_nearest_spectators_Å": ["H4–Cl(l) 3.05", "Si2–Cl(l) 3.19", "Cl1–Cl(l) 3.48"], "structure_Å": "Cl1 0.00 0.00 1.27; Si2 1.35 2.06 1.54; H3 2.57 1.83 0.49; H4 1.37 3.44 2.13; Cl5 2.21 1.09 3.19; Pt(s) -0.62 0.39 -1.18; Si(s) -0.44 2.71 -0.11; Pt(s) 3.61 1.91 -1.06; Cl(l) 0.34 6.25 1.56; Cl(l) -1.61 3.27 1.63; Cl(l) 2.06 -2.79 1.66"}}, "notes": ["The two faces' tops are bound in unlike ways, so their difference includes a change of path.", "In RPBE the reactant lies above the free molecule at this structure, so barriers and rates from that state mean little there."], "notes_on_the_results": {"doubts": ["SiH2Cl2*, with the layer, moves an atom of the slab by about 0.79 Å, so it doesn't simply lie on the face as that was cut.", "SiH2Cl*, with the layer, moves an atom of the slab by about 0.9 Å, so it doesn't simply lie on the face as that was cut.", "The top, with the layer, moves an atom of the slab by about 0.77 Å, so it doesn't simply lie on the face as that was cut."]}, "run_times": ["a search for a fragment's layers with the learned potential PET-MAD (120 atoms): 2,849 s on 16 vCPUs (AMD EPYC).", "anneals by molecular dynamics, and relaxations with a learned potential, and not DFT (106 atoms): 111 s on one shared H100.", "relaxations with a learned potential, and not DFT (106 atoms): 1 s on one shared H100.", "rev-vdW-DF2 relaxation of a slab in our DFT code, 5 runs (106 atoms): 118 to 223 s each on 16 vCPUs (AMD EPYC, Intel Xeon).", "rev-vdW-DF2 single point on a slab in our DFT code, with a search for lower electronic states, 4 runs (106 to 111 atoms): 56 to 606 s each on 16 vCPUs (AMD EPYC, Intel Xeon).", "a search for a fragment's poses with the learned potential PET-MAD (101 atoms): 426 s on 16 vCPUs (Intel Xeon).", "a search for a step's saddles with the learned potential PET-MAD, 2 runs (101 to 111 atoms): 1,195 to 2,133 s each on 16 vCPUs (AMD EPYC, Intel Xeon).", "a search for a fragment's poses among spectators with the learned potential PET-MAD (111 atoms): 530 s on 16 vCPUs (AMD EPYC).", "rev-vdW-DF2 search for a saddle and its ends in our DFT code, with the learned potential PET-MAD choosing the steps (111 atoms): 875 s on 16 vCPUs (AMD EPYC).", "r²SCAN+rVV10 single point on a slab in our DFT code, with a search for lower electronic states, 2 runs (106 to 111 atoms): 271 to 501 s each on 16 vCPUs (AMD EPYC, Intel Xeon).", "optB88-vdW single point on a slab in our DFT code, with a search for lower electronic states, 2 runs (106 to 111 atoms): 74 to 124 s each on 16 vCPUs (AMD EPYC, Intel Xeon).", "RPBE single point on a slab in our DFT code, with a search for lower electronic states, 2 runs (106 to 111 atoms): 40 to 112 s each on 16 vCPUs (AMD EPYC, Intel Xeon).", "rev-vdW-DF2 force constants of an adsorbate by finite differences in our DFT code (111 atoms): 651 s on 16 vCPUs (AMD EPYC)."]}